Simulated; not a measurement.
{"formula": "Ti2Ni2AlBi", "space_group": "I-42d", "property": "point defect", "of": {"defect": "O on Bi's site"}, "method": {"name": "HSE06 supercell at one k-point, with the atoms held where r²SCAN left them after a search in PBEsol, and corrected for its size", "program": "VASP 6.6.1, with our DFT code for the band gap and the permittivities, our DFT code for the step to the valence-band top, and pydefect 0.10.1 for the correction", "known_error": "Twenty donors' levels were 0.13 eV from measured ones on average, but the eight deeper than 0.1 eV were 0.3 off and the worst 1.2. Any check of this hybrid's levels against measurement, here or in the notes, used r²SCAN's step from the supercell's highest filled level to the valence-band top. None was repeated with the hybrid's own step, which is used here. That step is calculated in our DFT code, and is taken to be the same in VASP."}, "notes": ["The remaining notes are on the crystal's structure and ground state.", "Without spin–orbit coupling, the gap in r²SCAN of a compound of Pb, Bi or Po can be far wider than the real one, as it is in PbTe and Bi₂Te₃."], "caution": "Some of these results are doubtful; see the notes after them.", "structure": {"cell": {"a": 5.872, "c": 11.739}, "sites": [["Ti", "8c", 0, 0, 0.2409], ["Ni", "8d", 0.2318, 0.25, 0.125], ["Al", "4a", 0, 0, 0], ["Bi", "4b", 0, 0, 0.5]], "relaxed_in": "r²SCAN", "starting_structure": "a calculated one from the Open Quantum Materials Database"}, "values": {"host_band_gap_eV": 0.66, "stable_charges": null, "transition_levels": [{"charges": "+1/0", "above_valence_band_eV": 0.36, "below_conduction_band_eV": 0.3}, {"charges": "0/-2", "above_valence_band_eV": null, "below_conduction_band_eV": null}]}, "ground_state": {"method": "r²SCAN", "program": "our DFT code", "energy_above_hull_meV_per_atom": 49, "magnetic_order": "none"}, "notes_on_the_results": {"notes": ["Charges from +1 to −3 were calculated, in a supercell of 60 atoms whose images lie 11.0 Å apart. There, at one mean-value k-point, away from Γ, VASP relaxed 25 defect structures with PBEsol, and then, with r²SCAN, the best at each charge that the defect held. A relaxation stops, often at its first step in the second functional, once it is predicted to gain under 4 meV more in the first or 8 meV in the second, and that gain is counted. One that runs out of steps may have up to 50 meV left. The size correction (after Kumagai and Oba) uses a static permittivity of 30.", "VASP then ran HSE06 on five of the defect's structures and on the perfect cell, with the atoms held. Those are the states that were stable in r²SCAN or might become so, and the hybrid hasn't tested any other charge. The valence-band top is the perfect cell's highest level, moved by HSE06's own step from its k-point to the true top, and the gap of 0.7 eV is HSE06's by our DFT code. These values leave out spin–orbit coupling, which hardly changes the ground state's gap. The step from the perfect cell's highest filled level to the valence-band top is 0.19 eV, by two HSE06 runs in our DFT code on r²SCAN's structures: the perfect supercell at its one k-point, and the crystal's own cell on a k-mesh. Having only one k-point shifts that level, usually downwards through the exact exchange, and counting the step from it cancels that error.", "At a charge of −1 it was run only without spin, between two states that have spin. So a lower state there may have been missed, and the level that skips it isn't settled.", "As the Fermi level rises through the gap, the defect's charge seems to go from +1 to 0, then −2. (+1/0) lies 0.36 eV above the valence-band top and 0.30 eV below the conduction-band bottom. (0/−2) isn't settled, and came out 0.55 eV above the valence-band top and 0.11 eV below the conduction-band bottom. It takes more than one electron at once (negative U), and there the charge −1 lies 0.17 eV higher.", "Counting from the valence-band top, the study from r²SCAN's energies, in the same gap, has (+1/0) at 0.43 eV; (0/−1) at 0.56 eV; (−1/−2) at 0.63 eV.", "At a charge of +1, it has 1 Ni at 1.84 Å, 2 Ti at 1.93 to 1.97 Å and 1 Al at 2.06 Å, where Bi had 4 Ni at 2.61 Å and 6 Ti at 2.94 to 3.04 Å (of which 4 Ti are now 3.59 to 4.87 Å away and 3 Ni are now 3.30 to 4.43 Å away), and lies 2.2 Å off the site. At a charge of 0, with one unpaired electron, it has 1 Ni at 1.84 Å, 2 Ti at 1.93 to 1.97 Å and 1 Al at 2.08 Å, where Bi had 4 Ni at 2.61 Å and 6 Ti at 2.94 to 3.04 Å (of which 4 Ti are now 3.46 to 4.82 Å away and 3 Ni are now 3.30 to 4.39 Å away), and lies 2.1 Å off the site. At a charge of −2, with one unpaired electron and 69% of the atoms' spin on six Ti, it has 3 Ti at 1.90 to 2.09 Å and 1 Ni at 2.01 Å, where Bi had 4 Ni at 2.61 Å and 6 Ti at 2.94 to 3.04 Å (of which 3 Ti are now 3.47 to 4.19 Å away and 3 Ni are now 2.90 to 3.87 Å away), and lies 1.4 Å off the site, and one Ti atom has moved 1.0 Å towards the defect's site.", "This method has missed carriers that trap themselves on low-spin Co in its oxides, so it may miss one on Ni here, and a level near a band edge may in truth be deeper. That near the conduction-band bottom, and at so high a charge, (0/−2) may not lie in the gap at all, given the error of the correction for the cell's size.", "At a charge of +1 and 0 it has moved so far that it is really an interstitial beside a vacancy. Only the nearest neighbours are listed, so longer bonds may be left out."]}, "run_times": {"this_property": ["Our DFT code, r²SCAN single point (12 atoms, 75 k-points): 6 s on 4 vCPUs (AMD EPYC).", "Our DFT code, HSE06 single point with band energies (12 atoms, 75 k-points, bands at 3 k-points): 64 s on 16 vCPUs (AMD EPYC).", "Our DFT code, r²SCAN single point with band energies (12 atoms, 5×5×5 k-mesh, bands at 4 k-points): 17 s on 4 vCPUs (Intel Xeon).", "Our DFT code, r²SCAN DFPT Γ-point phonons, permittivity and Born charges with their ground state (12 atoms, 200 k-points, further k-points of its own for the field's response): 92 s on 16 vCPUs (AMD EPYC).", "pydefect, finite-size charge corrections, 32 runs: 2 to 5 s each on 4 vCPUs, summing to 1.7 min.", "Our DFT code, HSE06 single point of the perfect supercell for the step to the valence-band top (60 atoms, 1 k-point): 39 s on 16 vCPUs (Intel Xeon).", "Our DFT code, HSE06 single point with band edges for the step to the valence-band top (12 atoms, 125 k-points): 46 s on 16 vCPUs (Intel Xeon).", "Its runs, timed or not, include those on the perfect crystal, and the semilocal search for the defect's structures."]}}